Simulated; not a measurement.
{"formula": "Sr8AgZn2", "space_group": "Cm", "property": "magnetic ground state among collinear orders", "method": {"name": "r²SCAN", "program": "dft", "known_error": "On metals with no moment on V to Ni or in an f shell in our tests, it told rightly whether a magnet has a net moment or is an antiferromagnet in 4 of 7, gave moments to 7 of 18 that have no magnetic order, and made weak magnets' moments several times too large. Its competing phases and elements may have used any of our builds. Put on one zero, their energies agreed within 0.13 meV per atom in nine of ten, but about one magnetic run in fifty ended in another state."}, "notes": ["The moments are spins alone, and a site's is that within a sphere whose radius is about 0.4 of its atom's shortest bond.", "The polarisation is averaged over about 0.1 eV.", "r²SCAN can give a metal moments that are too large, or that the real one lacks, and can choose the wrong order."], "caution": "Some of these results are doubtful; see the notes after them.", "structure": {"cell": {"a": 9.843, "b": 14.219, "c": 7.158, "beta": 108.8}, "sites": [["Sr", "2a", 0, 0, 0], ["Sr", "2a", 0.2801, 0, 0.6159], ["Sr", "4b", 0.1373, 0.295, 0.798], ["Sr", "4b", 0.3483, 0.3679, 0.4054], ["Sr", "4b", 0.4315, 0.1347, 0.1869], ["Ag", "2a", 0.6455, 0, 0.0251], ["Zn", "4b", 0.1448, 0.1844, 0.3147]], "relaxed_in": "r²SCAN", "starting_structure": "a calculated one from the Alexandria database"}, "values": {"magnetic_order": "ferromagnetic", "kind_of_order_is_decided_in_this_method": false, "net_moment_μB_per_formula_unit": 0.29, "magnetisation_T": 0.007, "site_moments_μB": {"Ag": -0.05}, "spin_polarisation_at_fermi_level_percent": 20, "list_of_orders": [{"order": "parallel spins", "energy_meV_per_magnetic_atom": 0}, {"order": "no moments", "energy_meV_per_magnetic_atom": 87}]}, "ground_state": {"method": "r²SCAN", "program": "dft", "energy_above_hull_meV_per_atom": 78}, "notes_on_the_results": {"notes": ["By their coarse meshes of k-points, the list's energies can be several meV off.", "The magnetic order is undecided, since no order with opposed spins was tried. The values are for parallel spins.", "This is the lowest state found from two collinear starts. The list's distances and energies, per Ag, are from rougher runs with fewer k-points, on the structure relaxed from parallel spins. With the two compared states relaxed and with the full k-points, the best other state lies 78 meV per Ag higher. Most of the moment lies outside the spheres of the atoms that count as magnetic, so these energies aren't couplings between those atoms' spins."]}}